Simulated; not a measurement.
{"material": "amorphous SiO₂/largely crystalline HfO₂ with an oxide layer of Tc", "family": "dipole layers between amorphous silica and largely crystalline hafnia", "design": {"dopant": "Tc", "codopant": null, "share": 50}, "added_cations_1e14_per_cm2": {"Tc": 7.26}, "method": "Learned potentials made this structure. NEP89 quenched the two films, and PET-MAD relaxed them, and then, with every mass set to 25 u, melted the middle of the stack at 5000 K, held it at 3200 K for 4.5 ps, cooled it to 1400 K in 9 ps and then to 100 K, and relaxed it. r²SCAN at 500 eV (PAW, Γ point, dipole correction) then relaxed it for up to 12 steps, towards 0.12 eV/Å. Atoms tagged 0 stayed where the potentials put them, and those tagged 2 moved as one body. The undoped stacks' and crystalline oxides' values were calculated beforehand in the DFT code, with the same PAW files. A threshold shift is the vacuum step of a blank, which is the same stack with a layer of HfO₂, less this stack's. In trials with Tc alone, no chain of bonds joined the silica to the hafnia in 8 of 11 cells. The shift of such a cell is that of two separate faces with the oxide between them, and not of a bonded gate stack.", "check_against_measurements": "This method missed its check: for six elements, differences between mean shifts were 0.32 V off, where 0.25 was allowed and predicting no change gives 0.44. That supports a large change's direction, and not its size. The other quantities are unchecked. No measured shift was compared for Tc.", "limits": "There is no silicon channel, gate metal or fixed charge, and the layer was put at the interface by hand. The potentials have no explicit long-range electrostatics. PET-MAD's energies favour large dipoles more than r²SCAN's do, so it probably exaggerates differences between layers. The slab's free faces can set its gap. The melt's height is fixed by an assumed volume for each oxide, which the added thickness mostly repeats.", "note": "This is one small glass. Its step scatters from glass to glass by 0.6 to 1.2 V, depending on the layer, so only the mean of many is a prediction. A state's shares are as the DFT code divides it among the atoms, and another division would give other shares.", "zero_of_the_shifts": "The blank only adds HfO₂ to HfO₂, which should shift nothing, yet its vacuum step lies 0.26 ± 0.05 V from that of the stack with no layer, for an unknown cause. So the zero of these shifts is unsure by about that much, and those from the blank were mostly more negative than the measured ones.", "r2SCAN": {"vacuum_step_hafnia_less_silica_eV": -1.609, "slab_gap_eV": 2.027, "highest_filled_state_shares": {"O": 0.95, "Si": 0.0, "Hf": 0.05, "Tc": 0.0}, "lowest_empty_state_shares": {"O": 0.49, "Si": 0.01, "Hf": 0.02, "Tc": 0.49}, "threshold_shift_V": 0.109, "largest_force_left_eV_per_angstrom": 1.423, "dopants": {"Tc": {"effective_coordination_number": 3.93, "oxygen_bond_angstrom": 1.726, "share_of_its_oxygens_on_Si": 0.12, "share_of_its_oxygens_on_Hf": 0.38}}, "Si_O_Si_bridges": 46, "oxygens_on_one_Si": 4, "O_O_bonds": 0}, "structure_from_the_learned_potentials": {"cell_angstrom": [10.5, 10.5, 32.0], "elements": "O Si O O O O Si O O O Si O O O Si O O Si O Si O Si O O O Si O Si Si O Si Si O O O O Si O O O O O Si O O O O O Si Si Si Si O O O O O O O O Si O O Si Si Si O O Si O Si O O Hf O Hf Hf Hf Hf O Hf O Hf Hf O O Hf O Hf O Hf O Hf O O Hf O O O Hf O Hf O O O O O O O O O O Hf O O O O O O O O O O O Hf Hf Hf O Hf O O Hf O O O O Hf O Hf O Hf O O O O O O Tc O O O O O O O O O O O O Tc O Tc O O O O Tc Tc O O O Tc O O Tc O O Tc O", "tags": "010100001001101001000101011101000010001111011110110101011011111010010011112211221221121212112222111112212221122121222111122212211112121112222121111111111111111111111111111111111111", "positions_angstrom": [[2.121, 7.28, 5.021], [6.212, 8.636, 9.75], [10.264, 1.556, 7.756], [3.952, 2.635, 13.652], [2.691, 8.242, 7.51], [8.355, 8.876, 6.575], [4.831, 10.38, 5.904], [0.05, 10.174, 5.795], [8.884, 1.508, 10.411], [6.27, 8.581, 8.143], [0.687, 0.964, 6.532], [2.276, 9.323, 11.09], [1.482, 2.511, 9.647], [10.127, 7.461, 5.392], [1.337, 8.019, 11.172], [0.096, 8.623, 7.808], [5.405, 4.219, 6.171], [5.449, 5.78, 9.973], [1.073, 3.748, 7.361], [0.381, 2.865, 8.515], [3.674, 9.359, 5.326], [9.288, 3.063, 10.709], [3.021, 3.514, 5.498], [10.374, 8.495, 11.698], [0.8, 4.905, 5.037], [4.701, 4.043, 13.766], [6.136, 3.838, 13.067], [3.205, 1.291, 13.155], [0.868, 6.426, 5.604], [5.787, 4.288, 10.547], [1.425, 3.586, 5.785], [3.498, 0.993, 8.127], [4.831, 1.484, 5.43], [4.603, 10.494, 7.497], [7.919, 0.536, 16.891], [6.742, 6.724, 6.413], [9.913, 8.779, 6.345], [4.023, 2.496, 7.729], [3.474, 0.725, 9.711], [2.382, 4.316, 11.342], [8.48, 10.388, 12.392], [8.126, 3.882, 11.424], [6.857, 8.356, 6.657], [4.051, 6.198, 10.681], [1.978, 6.863, 12.134], [9.69, 3.674, 9.259], [6.45, 7.067, 10.229], [1.055, 6.288, 7.223], [3.054, 5.688, 11.844], [6.614, 3.378, 11.599], [1.317, 7.613, 8.113], [9.718, 9.439, 12.872], [0.813, 2.128, 5.382], [0.385, 10.283, 13.546], [2.126, 0.716, 7.275], [4.113, 0.255, 12.29], [2.098, 1.766, 12.092], [6.137, 9.443, 5.661], [6.585, 1.734, 11.451], [1.299, 7.339, 9.694], [3.671, 10.091, 10.859], [0.035, 3.206, 11.713], [3.87, 5.296, 13.206], [5.452, 5.758, 6.784], [7.75, 0.584, 11.127], [3.242, 7.932, 5.992], [4.287, 6.706, 6.177], [4.769, 9.038, 10.346], [4.372, 2.923, 6.186], [5.309, 5.519, 8.391], [1.543, 2.963, 11.207], [8.993, 8.436, 13.946], [4.37, 4.388, 23.247], [4.698, 3.272, 19.507], [2.569, 3.382, 24.958], [4.319, 4.796, 25.444], [4.336, 5.629, 21.431], [9.574, 3.715, 22.882], [4.319, 10.044, 25.458], [6.074, 5.908, 25.164], [6.042, 8.278, 22.914], [9.568, 3.379, 24.962], [0.819, 4.794, 25.444], [2.47, 8.231, 22.854], [9.763, 10.029, 18.625], [2.569, 0.656, 25.161], [9.408, 8.595, 22.836], [4.318, 8.67, 26.929], [1.01, 0.52, 21.612], [7.815, 3.421, 26.917], [4.294, 0.087, 21.321], [1.02, 4.363, 20.433], [9.57, 2.128, 26.546], [2.568, 8.63, 24.974], [4.316, 3.424, 26.915], [0.82, 10.042, 25.458], [5.872, 4.194, 21.009], [7.816, 7.442, 23.104], [2.88, 1.356, 22.286], [1.285, 2.672, 18.367], [8.171, 2.429, 22.167], [7.821, 4.794, 25.447], [0.819, 6.228, 26.975], [7.782, 9.969, 23.385], [4.32, 0.985, 26.974], [6.066, 3.384, 24.96], [6.067, 8.632, 24.974], [0.94, 4.621, 23.306], [7.766, 4.553, 23.413], [0.82, 0.984, 26.976], [0.822, 3.423, 26.915], [7.758, 6.028, 18.965], [2.57, 7.375, 26.553], [2.414, 6.422, 21.454], [7.825, 6.228, 26.978], [9.569, 0.651, 25.166], [6.071, 0.657, 25.164], [4.183, 5.458, 19.254], [4.328, 7.127, 22.866], [9.558, 10.304, 21.547], [4.503, 1.442, 19.899], [9.57, 5.906, 25.16], [9.567, 8.628, 24.973], [4.319, 6.229, 26.973], [6.257, 3.34, 22.796], [7.818, 10.042, 25.459], [6.07, 2.132, 26.545], [0.511, 7.356, 22.495], [2.444, 3.225, 22.773], [0.518, 2.269, 22.527], [1.484, 1.696, 16.662], [2.57, 2.133, 26.543], [4.287, 9.635, 23.282], [2.568, 5.908, 25.159], [4.769, 7.971, 17.112], [6.235, 1.793, 15.383], [7.591, 0.558, 21.691], [7.82, 0.983, 26.979], [9.571, 7.374, 26.553], [0.82, 8.67, 26.929], [6.071, 7.377, 26.555], [10.209, 1.988, 14.767], [7.815, 8.668, 26.931], [8.941, 7.667, 16.724], [10.492, 10.094, 16.063], [5.109, 4.304, 15.349], [8.663, 7.988, 20.728], [8.764, 0.828, 18.303], [9.68, 2.331, 18.118], [3.287, 5.719, 16.424], [7.211, 9.832, 10.245], [6.168, 9.585, 21.357], [9.767, 5.835, 14.87], [7.923, 3.82, 15.887], [7.122, 6.527, 15.023], [9.509, 5.376, 21.655], [5.784, 1.476, 22.283], [5.986, 6.965, 20.959], [2.539, 0.646, 14.477], [2.436, 9.491, 21.336], [0.595, 5.935, 21.036], [1.143, 4.771, 17.873], [6.375, 3.262, 16.146], [1.243, 1.4, 19.831], [6.933, 8.596, 18.694], [6.069, 3.18, 17.875], [0.217, 6.818, 19.699], [8.701, 7.099, 15.161], [0.787, 0.789, 15.206], [4.235, 9.327, 19.566], [3.32, 3.813, 21.068], [7.631, 1.004, 19.641], [4.137, 9.391, 17.79], [0.852, 9.72, 23.37], [2.345, 7.082, 18.502], [7.321, 7.407, 19.811], [5.013, 0.222, 17.218], [2.535, 9.586, 17.271], [2.754, 5.54, 17.986], [3.159, 3.426, 18.224]]}, "structure_after_r2SCAN": {"cell_angstrom": [10.5, 10.5, 32.0], "elements": "O Si O O O O Si O O O Si O O O Si O O Si O Si O Si O O O Si O Si Si O Si Si O O O O Si O O O O O Si O O O O O Si Si Si Si O O O O O O O O Si O O Si Si Si O O Si O Si O O Hf O Hf Hf Hf Hf O Hf O Hf Hf O O Hf O Hf O Hf O Hf O O Hf O O O Hf O Hf O O O O O O O O O O Hf O O O O O O O O O O O Hf Hf Hf O Hf O O Hf O O O O Hf O Hf O Hf O O O O O O Tc O O O O O O O O O O O O Tc O Tc O O O O Tc Tc O O O Tc O O Tc O O Tc O", "tags": "010100001001101001000101011101000010001111011110110101011011111010010011112211221221121212112222111112212221122121222111122212211112121112222121111111111111111111111111111111111111", "positions_angstrom": [[2.121, 7.28, 5.021], [6.366, 8.623, 9.738], [10.264, 1.556, 7.756], [3.866, 2.471, 13.869], [2.691, 8.242, 7.51], [8.355, 8.876, 6.575], [4.831, 10.38, 5.904], [0.05, 10.174, 5.795], [9.208, 1.425, 10.634], [6.27, 8.581, 8.143], [0.687, 0.964, 6.532], [2.424, 9.152, 11.058], [1.51, 2.508, 9.624], [10.127, 7.461, 5.392], [1.48, 7.852, 11.146], [0.096, 8.623, 7.808], [5.405, 4.219, 6.171], [5.628, 5.739, 9.96], [1.073, 3.748, 7.361], [0.381, 2.865, 8.515], [3.674, 9.359, 5.326], [9.443, 3.034, 10.822], [3.021, 3.514, 5.498], [10.461, 8.232, 11.594], [0.8, 4.905, 5.037], [4.737, 3.806, 13.813], [6.026, 3.455, 12.945], [3.12, 1.192, 13.204], [0.868, 6.426, 5.604], [6.07, 4.242, 10.448], [1.425, 3.586, 5.785], [3.498, 0.993, 8.127], [4.831, 1.484, 5.43], [4.603, 10.494, 7.497], [7.58, -0.699, 17.04], [6.742, 6.724, 6.413], [9.913, 8.779, 6.345], [4.023, 2.496, 7.729], [3.495, 0.652, 9.707], [2.732, 4.177, 11.248], [8.516, 10.105, 12.323], [8.239, 3.696, 11.623], [6.857, 8.356, 6.657], [4.323, 6.145, 10.83], [2.121, 6.691, 12.097], [9.671, 3.604, 9.308], [6.622, 7.042, 10.17], [1.055, 6.288, 7.223], [3.259, 5.561, 11.883], [6.713, 3.212, 11.527], [1.317, 7.613, 8.113], [9.745, 9.129, 12.756], [0.813, 2.128, 5.382], [0.439, 9.955, 13.412], [2.126, 0.716, 7.275], [4.091, 0.237, 12.307], [2.062, 1.748, 12.122], [6.137, 9.443, 5.661], [6.75, 1.586, 11.243], [1.4, 7.228, 9.657], [3.757, 10.037, 10.866], [0.234, 3.467, 11.678], [3.961, 5.136, 13.307], [5.452, 5.758, 6.784], [7.957, 0.464, 11.056], [3.242, 7.932, 5.992], [4.287, 6.706, 6.177], [5.001, 9.107, 10.451], [4.372, 2.923, 6.186], [5.309, 5.519, 8.391], [1.677, 2.972, 11.174], [9.061, 8.104, 13.858], [4.084, 3.669, 23.468], [4.408, 2.631, 19.698], [2.289, 2.646, 25.16], [4.04, 4.06, 25.646], [4.045, 4.943, 21.715], [9.282, 2.979, 23.057], [4.039, 9.307, 25.659], [5.794, 5.172, 25.365], [5.794, 7.602, 23.109], [9.288, 2.642, 25.164], [0.539, 4.057, 25.646], [2.195, 7.554, 23.061], [9.624, 8.954, 18.613], [2.289, -0.08, 25.363], [9.124, 7.883, 23.056], [4.038, 7.933, 27.131], [0.728, -0.167, 21.822], [7.535, 2.684, 27.118], [4.055, -0.564, 21.575], [0.802, 3.683, 20.775], [9.29, 1.391, 26.748], [2.289, 7.894, 25.176], [4.036, 2.688, 27.116], [0.54, 9.305, 25.659], [5.561, 3.531, 21.235], [7.543, 6.719, 23.263], [2.611, 0.685, 22.468], [1.048, 1.763, 18.367], [7.89, 1.746, 22.213], [7.541, 4.058, 25.649], [0.539, 5.492, 27.176], [7.483, 9.245, 23.562], [4.04, 0.249, 27.176], [5.786, 2.647, 25.162], [5.787, 7.895, 25.176], [0.641, 3.934, 23.488], [7.495, 3.784, 23.624], [0.54, 0.248, 27.178], [0.542, 2.686, 27.116], [7.488, 5.109, 19.327], [2.29, 6.639, 26.755], [2.151, 5.76, 21.713], [7.545, 5.491, 27.179], [9.289, -0.086, 25.368], [5.792, -0.08, 25.365], [3.671, 4.822, 19.459], [4.077, 6.432, 23.146], [9.304, 9.564, 21.784], [4.488, 0.86, 20.264], [9.291, 5.17, 25.361], [9.288, 7.891, 25.174], [4.039, 5.493, 27.175], [5.987, 2.613, 22.972], [7.538, 9.305, 25.661], [5.79, 1.396, 26.746], [0.226, 6.645, 22.748], [2.151, 2.526, 22.976], [0.254, 1.53, 22.826], [1.144, 1.644, 16.305], [2.29, 1.396, 26.745], [4.025, 8.939, 23.483], [2.288, 5.172, 25.36], [3.773, 8.184, 16.945], [6.908, 1.784, 15.854], [7.353, -0.161, 21.823], [7.54, 0.246, 27.181], [9.291, 6.638, 26.755], [0.54, 7.933, 27.131], [5.791, 6.641, 26.757], [10.054, 1.866, 14.206], [7.535, 7.932, 27.132], [8.837, 6.701, 16.374], [10.011, 10.132, 15.821], [5.325, 4.103, 15.354], [8.294, 7.336, 20.81], [8.584, -0.273, 18.3], [9.488, 1.213, 17.96], [3.056, 4.607, 16.66], [7.48, 9.765, 10.069], [5.88, 8.883, 21.513], [10.243, 5.516, 14.345], [7.873, 4.2, 16.624], [7.514, 5.734, 14.162], [9.201, 4.69, 21.864], [5.58, 0.719, 22.609], [5.666, 6.248, 21.163], [2.395, 0.457, 14.44], [2.202, 8.809, 21.538], [0.319, 5.228, 21.322], [0.805, 3.891, 18.21], [6.484, 3.277, 16.498], [0.792, 0.772, 20.086], [6.465, 7.536, 18.698], [5.783, 3.083, 18.067], [0.016, 6.108, 19.953], [8.927, 6.492, 14.706], [0.514, 0.688, 14.926], [3.963, 8.92, 19.632], [3.054, 3.136, 21.28], [7.575, 0.043, 19.729], [3.655, 9.505, 18.003], [0.606, 8.998, 23.575], [1.92, 6.409, 18.186], [6.999, 6.577, 19.969], [4.764, 0.209, 17.536], [2.06, 10.222, 17.933], [2.367, 4.808, 18.156], [2.879, 2.489, 18.474]]}, "run_times": ["melt and quench of 2 cells with the learned potential PET-MAD, 64 runs (180 atoms): 2,883 to 8,793 s each on 4 vCPUs (AMD EPYC, Intel Xeon).", "r²SCAN relaxation, 114 runs (180 atoms): 167 to 1,161 s each on 16 vCPUs (AMD EPYC, Intel Xeon).", "HSE06 single point, 4 runs (180 atoms): 916 to 1,909 s each on 16 vCPUs (AMD EPYC, Intel Xeon).", "r²SCAN relaxation (180 atoms): 895 s on 16 vCPUs (AMD EPYC)."]}